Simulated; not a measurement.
{"fragment": "H2", "formula": "H2", "covered_by": "(EtCp)*, 3 in the cell, or 1.9 a nm²", "abbreviations": {"EtCp": "ethylcyclopentadienyl, C7H9"}, "face": "NiSi(111)", "about": "Part of a network of reactions for the thermal atomic layer deposition of NiSi on itself. The slab was cut from the crystal at rev-vdW-DF2's lattice (a = 5.156, b = 3.364, c = 5.600 Å), and is 8.2 Å thick, with its lowest 57% of atoms held and Ni and Si outermost. In rev-vdW-DF2 it had the lowest surface energy, by only 1 to 3%, of 39 endings of 9 low-index faces that aren't polar, each in its smallest cell, at chemical potentials midway between those of the film's equilibria with its two neighbouring solids. In rev-vdW-DF2's tests of this slab with Cl, CO and an adatom, a finer k-mesh than the energies' moved an energy of adsorption by up to 0.01 eV (0.8%), a wider cell (where the site was the same) by 0.009 eV (0.7%), and more held layers by 0.03 eV (2.3%), where the percentages are of those energies' mean size.", "method": "Plane-wave PAW DFT in our DFT code. rev-vdW-DF2 made the structures and vibrations, from starts that learned potentials proposed, and r²SCAN+rVV10, optB88-vdW and RPBE are single points on those structures. optB88-vdW is close kin to rev-vdW-DF2, so their agreement shows little. RPBE has no dispersion, so it binds large fragments too weakly, to the slab and to each other. A star marks what is adsorbed. Energies are electronic, with no zero-point energy unless they say so. PET-MAD ran with D3 dispersion. The slab is Ni56Si64, with its lowest 68 atoms held, in a cell of 1.54 nm² by 27.5 Å, with a dipole correction. Its k-mesh is 2×2 shifted for structures and 3×3 shifted for energies, which are extrapolated from a Gaussian smearing of 0.2 eV. Each energy had a search for lower electronic states. rev-vdW-DF2's also tested for a magnet, and the other methods have spin only where it found one. In a bond or a structure the slab's atoms are marked (s) and the layer's (l), and z is from the slab's highest atom under the layer alone. Atoms count as bonded within 1.22 times the sum of their covalent radii plus 0.1 Å, and hollows of different stacking aren't told apart. Wavenumbers are with the slab held still, so by the reduced mass the stretch of a bond to one of its atoms is too low, by up to about half where that atom is much the lighter. The layer is held still too, so the stretch of a heavy atom's bond to one of its light atoms can be several times too low. The layer's copies are spectators, and whatever the equation names is added to them. Every structure has that same count, which stay whole on the slab but are arranged anew, and its energy is taken against the layer alone, as its own search arranged it, which needn't be the lowest way. What is added can squeeze the spectators into the rest of a small cell, which can cost more than on a wide face at this coverage. Only a metal atom that is added, bare or in a complex, may bond to spectators, and not if one of its ligands is their like. Any other bond to one counts as another species, and so as another step. Whether such a layer would form, or last at a process's temperature, isn't tested here.", "the_layer_alone_in_rev-vdW-DF2": {"copies_by_their_bonds": {"C to 1 Si (×3)": 3}}, "known_errors": ["Against 9 binding energies of H, O and small molecules on Ru, Rh and Ir, derived from measurements, the mean absolute error was 0.33 eV (29% of the mean size) in rev-vdW-DF2, 0.49 (43%) in r²SCAN+rVV10, 0.33 (29%) in optB88-vdW and 0.29 (25%) in RPBE. In rev-vdW-DF2, all of them were too strong. RPBE's error is mostly that of NH₃ and two alkanes, which it binds too weakly or not at all. In rev-vdW-DF2, 7 differences between them of over 0.2 eV (0.61 on average) were 25% off, and 100% had the right sign. So rev-vdW-DF2 missed our pass mark (0.2 eV and 25%, with differences under 50% off and 85% right in sign). Trends between faces are barely tested. No measured case had a halogen, a precursor or a large ligand, or was on Mo or a compound.", "That check is of clean faces. Among spectators only two values were checked, water's binding among O on Ru and CO's barrier to burning among O on Rh (with 0.44 of a layer, against the measured 0.5), and the mean absolute error was 0.18 eV (20% of the mean size) in rev-vdW-DF2, 0.33 (37%) in r²SCAN+rVV10, 0.18 (21%) in optB88-vdW and 0.27 (30%) in RPBE. These are too few for a pass.", "A lower arrangement may exist. A fragment that is no step's reactant has seldom had such a start.", "Of 161 random states and tops on covered faces, a search twice as long from another seed found one lower by over 0.1 eV for 29 (18%), by 1.12 eV at most, and only a higher one for 25. It found one for 1 of the 2 that had none.", "In 14 random cases with no spin in the narrower cells, VASP's r²SCAN+rVV10 gave the saddles' heights over their two ends within 0.008 eV of this program's on average (1.0% of their mean size), and 0.04 eV at worst."], "search": "The learned potential PET-MAD relaxed 56 starts, and then 32 changes to the lowest. The starts brought the free molecule down onto the layer or into a hole in it, or took its poses from the clean face, so a lower form may lie behind a barrier. Another learned potential relaxed the lowest again. DFT relaxed 4 of the proposed structures.", "reaction": "H2(g) → H2*", "its_energy_eV": {"covered": {"rev-vdW-DF2": -0.09, "r²SCAN+rVV10": -0.08, "optB88-vdW": -0.12, "RPBE": 0.01, "range": "0.13 eV, of values near zero (0.04 eV without RPBE)", "signs": "too near zero to tell"}, "clean": {"rev-vdW-DF2": -0.07, "r²SCAN+rVV10": -0.06, "optB88-vdW": -0.08, "RPBE": 0.02}}, "rise_from_the_clean_face_eV": {"rev-vdW-DF2": -0.02, "r²SCAN+rVV10": -0.02, "optB88-vdW": -0.03, "RPBE": 0.0, "range": "0.03 eV, of values near zero (0.01 eV without RPBE)", "signs": "too near zero to tell"}, "in_rev-vdW-DF2": {"bonded": "it lies clear of the slab", "bonded_on_the_clean_face": "no bond to the slab", "bonds_to_the_slab_Å": "none, and the nearest contact is 3.24 Å", "own_bonds_Å": {"H1–H2": 0.75}, "bader_charge_e": -0.01, "bader_charges_e": {"H1": -0.02, "H2": 0.0}, "work_function_eV": {"the_layer_alone": 3.83, "with_it": 3.83}, "wavenumbers_cm-1": "84 126 176 188 211 4235", "to_the_nearest_spectators_Å": ["H1–H(l) 2.71", "H2–H(l) 2.99", "H2–H(l) 3.23"], "structure_Å": "H1 0.00 0.00 3.67; H2 0.20 0.02 2.94; H(l) -1.60 1.90 4.74; H(l) -2.13 -1.73 2.26; H(l) 2.30 2.41 2.36"}, "notes": ["Some of the clean face's values are from a cell of another width."], "run_times": ["a search for a fragment's layers with the learned potential PET-MAD (200 atoms): 2,948 s on 16 vCPUs (AMD EPYC).", "anneals by molecular dynamics, and relaxations with a learned potential, and not DFT (168 atoms): 89 s on one shared H100.", "relaxations with a learned potential, and not DFT, 2 runs (168 to 170 atoms): 2 to 4 s each on one shared H100.", "rev-vdW-DF2 relaxation of a slab in our DFT code, 8 runs (168 to 170 atoms): 301 to 651 s each on 16 vCPUs (AMD EPYC, Intel Xeon).", "rev-vdW-DF2 single point on a slab in our DFT code, with a search for lower electronic states, 3 runs (168 to 170 atoms): 46 to 1,153 s each on 16 vCPUs (AMD EPYC, Intel Xeon).", "a search for a fragment's poses with the learned potential PET-MAD (122 atoms): 150 s on 16 vCPUs (AMD EPYC).", "a search for a fragment's poses among spectators with the learned potential PET-MAD (170 atoms): 596 s on 16 vCPUs (Intel Xeon).", "r²SCAN+rVV10 single point on a slab in our DFT code, with a search for lower electronic states, 2 runs (168 to 170 atoms): 475 to 608 s each on 16 vCPUs (AMD EPYC, Intel Xeon).", "optB88-vdW single point on a slab in our DFT code, with a search for lower electronic states, 2 runs (168 to 170 atoms): 131 to 376 s each on 16 vCPUs (AMD EPYC, Intel Xeon).", "RPBE single point on a slab in our DFT code, with a search for lower electronic states, 2 runs (168 to 170 atoms): 120 to 169 s each on 16 vCPUs (AMD EPYC, Intel Xeon).", "rev-vdW-DF2 force constants of an adsorbate by finite differences in our DFT code (170 atoms): 401 s on 16 vCPUs (AMD EPYC)."]}